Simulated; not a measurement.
{"formula": "CaLa12In3", "space_group": "P4/mmm", "property": "magnetic ground state among collinear orders", "method": {"name": "r²SCAN", "program": "dft", "known_error": "On metals with no moment on V to Ni or in an f shell in our tests, it told rightly whether a magnet has a net moment or is an antiferromagnet in 4 of 7, gave moments to 7 of 18 that have no magnetic order, and made weak magnets' moments several times too large. Its competing phases and elements may have used any of our builds. Put on one zero, their energies agreed within 0.13 meV per atom in nine of ten, but about one magnetic run in fifty ended in another state."}, "notes": ["The moments are spins alone, and a site's is that within a sphere whose radius is about 0.4 of its atom's shortest bond.", "A label such as La1 counts that element's sites, in the structure's order.", "The polarisation is averaged over about 0.1 eV."], "caution": "Some of these results are doubtful; see the notes after them.", "structure": {"cell": {"a": 5.122, "c": 20.87}, "sites": [["Ca", "1a", 0, 0, 0], ["La", "1c", 0.5, 0.5, 0], ["La", "1d", 0.5, 0.5, 0.5], ["La", "2h", 0.5, 0.5, 0.2557], ["La", "4i", 0, 0.5, 0.1381], ["La", "4i", 0, 0.5, 0.3791], ["In", "1b", 0, 0, 0.5], ["In", "2g", 0, 0, 0.2583]], "relaxed_in": "r²SCAN", "starting_structure": "a calculated one from the Alexandria database"}, "values": {"magnetic_order": "ferrimagnetic", "kind_of_order_is_decided_in_this_method": false, "net_moment_μB_per_formula_unit": 0.24, "magnetisation_T": 0.005, "site_moments_μB": {"Ca": 0.07, "La1": 0.35, "La2": 0.21, "La3": -0.23, "La4": -0.03}, "spin_polarisation_at_fermi_level_percent": 8, "list_of_orders": [{"order": "spins opposed in none of the La2–La3 pairs at 5.10 Å, none of the La1–La1 pairs at 5.12 Å and all of the La1–La3 pairs at 5.34 Å", "energy_meV_per_magnetic_atom": 0}, {"order": "spins opposed in half of the La2–La3 pairs at 5.10 Å", "energy_meV_per_magnetic_atom": 1.2}, {"order": "the ground state's order (spins opposed in all of the La2–La3 pairs at 5.10 Å, none of the La1–La1 pairs at 5.12 Å and all of the La1–La3 pairs at 5.34 Å)", "energy_meV_per_magnetic_atom": 1.5}]}, "ground_state": {"method": "r²SCAN", "program": "dft", "energy_above_hull_meV_per_atom": 45}, "notes_on_the_results": {"notes": ["By their coarse meshes of k-points, the list's energies can be several meV off.", "The magnetic order is undecided, since the lowest states are too close to rank with confidence. One of them has a net moment of 1.0 μB per formula unit, and the values are for another. Spins are opposed in all of the La2–La3 pairs at 5.10 Å and in none of the La1–La1 pairs at 5.12 Å. DFT often gives a metal weak moments that the real one lacks, so this one's may not be real.", "This is the lowest state found from 46 collinear starts. The list's distances and energies, per magnetic atom, are from rougher runs with fewer k-points, on the structure relaxed from parallel spins. With the full k-points, and relaxed only where that promised a gain, this state lies 1.0 meV per magnetic atom below the state that parallel spins led to. Relaxing this order promised next to no gain, so its structure is the one to which the parallel start relaxed. The order that is lowest in the list ends 1.0 meV per magnetic atom above this one. Some spins of a parallel start turned over by themselves, so there is no relaxed parallel state to compare with. One of the rougher runs did end with its spins parallel (0.2 μB on only 1/4 of the La), at +3.4 on the list's scale. The list leaves out further states, from +2.7 up. The atoms that count as magnetic here are 1/3 of the La."]}}